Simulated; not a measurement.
{"formula": "MnPS3", "space_group": "C2/m", "property": "relaxed structure and ground state", "method": {"name": "vdW-DF-cx", "program": "VASP 6.6.1", "in_general": "The crystal is relaxed with density functional theory in VASP, a plane-wave PAW code, using vdW-DF-cx, a nonlocal van der Waals functional, with spin. DFT starts from a learned potential's guess (PET-MAD or PET-OMat) where that lies near the starting structure, and from the starting structure too where the guess goes far. A few collinear magnetic orders are tried wherever a moment survives, and the relaxation keeps the starting symmetry unless such an order lowers it. All this is at 0 K, for perfectly ordered crystals, without zero-point energy, spin–orbit coupling or a Hubbard U. VASP gives the energies, forces and stresses, and our own optimiser moves the atoms and the cell, with the stress corrected for the finite cutoff.", "caveats": ["This functional's exchange is a GGA's, which makes a magnetic insulator's gap far too narrow, or closes it. In our test rev-vdW-DF2 gave NiCl₂ 1.0 eV, where HSE06 gave 4.2."]}, "notes": ["This functional's exchange is a GGA's, which makes a magnetic insulator's gap far too narrow, or closes it. In our test rev-vdW-DF2 gave NiCl₂ 1.0 eV, where HSE06 gave 4.2."], "values": {"volume_Å3_per_atom": 19.82, "density_g_per_cm3": 3.05, "formation_energy_eV_per_atom": -0.425, "band_gap_eV": 1.02, "least_direct_gap_eV": 1.13, "magnetic_order": "antiferromagnetic", "net_spin_moment_μB_per_formula_unit": 0.0, "largest_atomic_spin_moment_μB": 4.12}, "structure": {"cell": {"a": 5.976, "b": 10.364, "c": 6.695, "beta": 107.07}, "sites": [["Mn", "4g", 0, 0.1677, 0], ["P", "4i", 0.443, 0, 0.8277], ["S", "4i", 0.251, 0, 0.2504], ["S", "8j", 0.2484, 0.3346, 0.252]], "relaxed_in": "vdW-DF-cx", "starting_structure": "a calculated one from the Materials Project", "before_relaxation": {"space_group": "C2/m", "cell": {"a": 6.076, "b": 10.515, "c": 7.053, "beta": 106.48}, "sites": [["Mn", "4g", 0, 0.1668, 0], ["P", "4i", 0.4462, 0, 0.8378], ["S", "4i", 0.2564, 0, 0.2391], ["S", "8j", 0.2405, 0.3387, 0.2391]]}}, "notes_on_the_results": {"notes": ["Relaxed MnPS₃: space group C2/m, 10 atoms in the primitive cell, 19.82 Å³ per atom, 3.05 g/cm³", "Neighbours: Mn has 6 S (2 at 2.56 and 4 at 2.57 Å) [MnS₆ octahedron, angles 85 to 96°]. P has 3 S at 2.04 Å and 1 P at 2.21 Å. S1 has 1 P at 2.04 Å and 2 Mn at 2.57 Å. S2 has 1 P at 2.04 Å and 2 Mn at 2.56 and 2.57 Å. The shortest Mn–Mn distance is 3.44 Å.", "The strongest bonds, judged by their lengths, form layers, and the shortest contact between those is P–S at 3.70 Å.", "Formation energy: −0.425 eV per atom, from antiferromagnetic fcc Mn (space group Fm-3m, not its usual form), black P (space group Cmce; measured enthalpies usually start from red P or else from white P, which lies higher) and orthorhombic S₈ (space group Fddd).", "Magnetism: antiferromagnetic, with no net moment. Spins are opposed in all of the Mn–Mn pairs at 3.44 Å and in all at 3.48 Å. The spins form alternating (010) layers, 1.7 to 3.5 Å apart. The moments within atomic spheres, whose radii are about 0.4 of each atom's shortest bond and so grow with it, are Mn ±4.12 μB.", "This is the lowest state found from 12 collinear starts. On the structure relaxed from parallel spins, rougher runs with fewer k-points give the states these energies in meV per Mn, by the share of Mn–Mn pairs that are opposed: this order (all at 3.46 Å, all at 3.48 Å and half at 6.72 Å), −102; half at 3.46 Å, none at 3.48 Å and 1/4 at 6.72 Å, −64; half at 3.46 Å, none at 3.48 Å and 3/4 at 6.72 Å, −63; none at 3.46 Å, all at 3.48 Å and none at 6.72 Å, −62; parallel, 0. With each relaxed and with the full k-points, this state lies 105 meV per Mn below parallel spins. The list leaves out further states, from −62 up. In the list, the state at 0 is a metal.", "Band gap (vdW-DF-cx): 1.02 eV, indirect, from the zone-boundary point k = (0, 1, 0) to a point near k = (0.64, 0, −0.37). The least direct gap is 1.13 eV, at a point near k = (0.57, 0, −0.61). Here k is in the reciprocal axes of the conventional cell."]}, "run_times": {"this_calculation": ["VASP, vdW-DF-cx single point, 6 runs (10 atoms, spin-polarised, light settings): from 71 s (3×3×3 k-mesh) to 2.9 min (180 k-points) on 16 vCPUs, summing to 12 min.", "VASP, vdW-DF-cx single point, 10 runs (20 atoms, spin-polarised, light settings): from 2.0 min (60 k-points) to 4.8 min (90 k-points) on 32 vCPUs, summing to 36 min.", "The learned potential PET-OMat, finite-difference Hessian to precondition DFT's relaxation, 5 runs (10 atoms): 10 to 15 s each on 4 vCPUs (AMD EPYC), summing to 63 s.", "VASP, vdW-DF-cx relaxation, 5 runs (10 atoms, spin-polarised): from 2.5 min (3×3×3 k-mesh, 4 steps) to 26 min (100 k-points, 9 steps) on 16 vCPUs, summing to 49 min.", "VASP, vdW-DF-cx single point with band energies (10 atoms, 100 k-points, bands at 178 k-points, spin-polarised): 3.6 min on 16 vCPUs (AMD EPYC).", "Together these used 36 vCPU-hours."]}}